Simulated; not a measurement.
{"material": "Mo(110) on TiN(110) (rock salt structure)", "family": "metal films on conducting carbides and nitrides", "design": {"metal": "Mo(110)", "substrate": "TiN(110)"}, "interface": "Mo(110) on TiN(110) (rock salt structure)", "metal_structure": "bcc", "model": "A clean film on a clean face, at 0 K. It is strained to a common cell with at least six of its atoms to a layer, and never to a smaller one or a multiple of that, even where the two lattices match, so it usually meets the face at many different sites. The work of adhesion is the work to part them, or twice the metal's surface energy if that is less. The contact angle follows from it by the Young–Dupré equation.", "method": "r²SCAN+rVV10 with PAW at 450 eV, in the DFT code. The learned potential PET-MAD searched for the face's reconstruction and the film's placing, and DFT relaxed the lowest that it found, with the ceramic's lower half held and the film's outer layers rigid. There is no dipole correction. Each material's crystal and surface energy, and an insulator's band edges, were calculated once beforehand, and aren't among this design's timed runs.", "check_against_measurements": {"summary": "The work of adhesion was compared with published wetting, mostly read at second hand (Samsonov 1980, Xiao 1996, Nicholas 1998, Frage 2002, and others). Nearly all is of liquid drops, whose works were divided by 0.78, the median ratio of the liquids' measured tensions to the calculated surface energies. Only six pairs on these crystals were scored, too few for a verdict. Changes between Ag, Cu, Co and Ni on TiN were 0.89 J/m² off, against 1.68 for predicting none. The one change of substrate was 2.7 J/m² off, against a single doubtful angle for Co on ZrN, so the least change is supported only for a change of metal. On TiN and TiC, Ag, Cu, Co and Sn came out 0.5 to 1.2 J/m² too high. Pairs that reacted in the laboratory or were disputed were left out, though some are allowed here, such as Co on TiC. The angle was not scored, and the height is unchecked. Those six are all on the rock salt structure. Two that were found later, Cu on Mo₂C and Ag on Ti₂SnC, were missed by 0.1 and 0.2 J/m². The second was calculated to wet fully, so its value is just twice silver's surface energy. The other structures are unchecked, as are films of Sb, Bi and compounds.", "properties": {"work of adhesion": {"bar": "missed, with an error in a change of 1.30 J/m² where at most 0.45 was allowed, on 4 independent changes where 8 were needed", "least_change_taken_as_resolved": "1.5 J/m²"}}}, "work_of_adhesion_J_per_m2": 3.85, "work_to_part_J_per_m2": 3.85, "work_to_part_before_sides_relax_J_per_m2": 4.57, "work_to_part_by_PET_MAD_J_per_m2": 3.54, "given_back_as_sides_relax_J_per_m2": {"film": 0.53, "ceramic": 0.18}, "contact_angle_degrees": 82, "metal_surface_energy_J_per_m2": 3.37, "ceramic_surface_energy_mean_of_both_faces_J_per_m2": 3.23, "first_layer_above_highest_ceramic_atom_angstrom": 1.96, "first_layer_to_nearest_ceramic_atom": {"Mo–Ti": {"least_angstrom": 2.51, "mean_angstrom": 2.73, "film_atoms": 11, "film_atoms_near_the_least": 9, "near_means_within_angstrom": 0.35}, "Mo–N": {"least_angstrom": 2.1, "mean_angstrom": 2.55, "film_atoms": 11, "film_atoms_near_the_least": 6, "near_means_within_angstrom": 0.35}}, "in_the_top_angstrom_of_a_cell_of_the_bare_face": "1 N and 1 Ti", "area_angstrom2": 75.7, "film_principal_strains": [-0.0073, -0.0073], "angle_as_laid_between_film_shortest_in_plane_bond_and_face_shortest_repeat_degrees": 25.2, "k_mesh": [5, 2, 1], "structure_relaxed_by_PET_MAD": {"cell_angstrom": [[2.988, 4.225, 0.0], [-11.951, 8.45, 0.0], [0.0, 0.0, 27.301]], "elements": ["Ti", "Ti", "Ti", "Ti", "Ti", "Ti", "N", "N", "N", "N", "N", "N", "Ti", "Ti", "Ti", "Ti", "Ti", "Ti", "N", "N", "N", "N", "N", "N", "Ti", "Ti", "Ti", "Ti", "Ti", "Ti", "N", "N", "N", "N", "N", "N", "Ti", "Ti", "Ti", "Ti", "Ti", "Ti", "N", "N", "N", "N", "N", "N", "Ti", "Ti", "Ti", "Ti", "Ti", "Ti", "N", "N", "N", "N", "N", "N", "Ti", "Ti", "Ti", "Ti", "Ti", "Ti", "N", "N", "N", "N", "N", "N", "Mo", "Mo", "Mo", "Mo", "Mo", "Mo", "Mo", "Mo", "Mo", "Mo", "Mo", "Mo", "Mo", "Mo", "Mo", "Mo", "Mo", "Mo", "Mo", "Mo", "Mo", "Mo", "Mo", "Mo", "Mo", "Mo", "Mo", "Mo", "Mo", "Mo", "Mo", "Mo", "Mo", "Mo", "Mo", "Mo", "Mo", "Mo", "Mo", "Mo", "Mo", "Mo", "Mo", "Mo"], "positions_angstrom": [[-7.469, 10.562, 5.639], [-4.482, 6.337, 5.639], [-7.469, 6.337, 5.639], [-1.494, 6.337, 5.639], [-10.457, 10.562, 5.639], [-1.494, 2.112, 5.639], [-7.469, 8.451, 5.5], [-4.482, 4.226, 5.5], [-4.482, 8.451, 5.5], [-1.494, 4.226, 5.5], [-10.457, 8.451, 5.5], [1.494, 4.226, 5.5], [-8.964, 8.45, 6.86], [-2.988, 8.45, 6.86], [-5.976, 8.45, 6.86], [-2.988, 4.225, 6.86], [2.987, 4.225, 6.86], [-0.001, 4.225, 6.86], [-8.963, 10.563, 6.949], [-5.975, 6.338, 6.949], [-5.975, 10.563, 6.949], [-2.988, 6.338, 6.949], [-0.0, 2.112, 6.949], [-0.0, 6.338, 6.949], [-7.469, 10.563, 8.447], [-4.482, 6.338, 8.447], [-7.469, 6.338, 8.447], [-1.494, 6.338, 8.447], [1.494, 2.113, 8.447], [-1.494, 2.113, 8.447], [-7.469, 8.45, 8.447], [-4.482, 4.225, 8.447], [-4.482, 8.45, 8.447], [-1.494, 4.225, 8.447], [-10.457, 8.45, 8.447], [1.494, 4.225, 8.447], [-8.968, 8.44, 9.929], [-5.978, 4.227, 9.982], [-5.985, 8.455, 9.943], [-2.983, 4.224, 9.942], [-0.002, 0.0, 9.913], [0.001, 4.237, 9.929], [-8.956, 10.561, 9.961], [-5.987, 6.337, 9.977], [-8.973, 6.336, 9.968], [-2.976, 6.34, 9.977], [-0.007, 2.115, 9.961], [-2.976, 2.116, 9.968], [-7.457, 10.572, 11.509], [-4.485, 6.339, 11.511], [-7.489, 6.337, 11.527], [-1.483, 6.342, 11.527], [1.489, 2.114, 11.496], [-1.513, 2.106, 11.51], [-7.522, 8.455, 11.422], [-4.466, 4.22, 11.482], [-4.499, 8.455, 11.483], [-1.444, 4.22, 11.421], [-10.472, 8.452, 11.406], [1.504, 4.223, 11.407], [-9.028, 8.485, 12.823], [-2.988, 8.451, 12.903], [-6.068, 8.464, 12.798], [-2.898, 4.21, 12.797], [-8.967, 12.673, 12.812], [0.057, 4.192, 12.826], [-9.005, 10.596, 12.928], [-5.978, 6.395, 12.915], [-9.014, 6.326, 13.122], [-2.985, 6.283, 12.915], [0.039, 2.078, 12.93], [-2.938, 2.128, 13.114], [-9.861, 17.331, 15.214], [-10.153, 14.699, 14.634], [-7.372, 16.121, 15.144], [-12.218, 18.542, 14.979], [-12.569, 15.777, 15.131], [-14.689, 19.477, 14.982], [-14.948, 16.898, 15.411], [-17.047, 20.688, 15.21], [-14.337, 22.246, 15.134], [-19.533, 21.905, 15.143], [-16.752, 23.321, 14.637], [-8.411, 18.053, 17.327], [-8.699, 15.373, 17.28], [-8.97, 12.672, 17.221], [-10.849, 19.196, 17.374], [-11.148, 16.5, 17.272], [-13.335, 20.321, 17.388], [-13.568, 17.694, 17.389], [-15.756, 21.517, 17.274], [-16.056, 18.822, 17.377], [-18.203, 22.648, 17.278], [-18.492, 19.966, 17.327], [-9.787, 17.28, 19.578], [-10.058, 14.592, 19.578], [-7.342, 16.128, 19.578], [-12.231, 18.433, 19.578], [-12.503, 15.744, 19.578], [-14.676, 19.585, 19.578], [-14.947, 16.896, 19.578], [-17.12, 20.737, 19.578], [-14.404, 22.274, 19.578], [-19.564, 21.89, 19.578], [-16.848, 23.426, 19.578], [-8.429, 18.049, 21.801], [-8.7, 15.36, 21.801], [-8.972, 12.671, 21.801], [-10.873, 19.201, 21.801], [-11.145, 16.512, 21.801], [-13.318, 20.353, 21.801], [-13.589, 17.664, 21.801], [-15.762, 21.506, 21.801], [-16.034, 18.817, 21.801], [-18.206, 22.658, 21.801], [-18.478, 19.969, 21.801]]}, "structure_relaxed_by_DFT": {"cell_angstrom": [[2.988, 4.225, 0.0], [-11.951, 8.45, 0.0], [0.0, 0.0, 27.301]], "elements": ["Ti", "Ti", "Ti", "Ti", "Ti", "Ti", "N", "N", "N", "N", "N", "N", "Ti", "Ti", "Ti", "Ti", "Ti", "Ti", "N", "N", "N", "N", "N", "N", "Ti", "Ti", "Ti", "Ti", "Ti", "Ti", "N", "N", "N", "N", "N", "N", "Ti", "Ti", "Ti", "Ti", "Ti", "Ti", "N", "N", "N", "N", "N", "N", "Ti", "Ti", "Ti", "Ti", "Ti", "Ti", "N", "N", "N", "N", "N", "N", "Ti", "Ti", "Ti", "Ti", "Ti", "Ti", "N", "N", "N", "N", "N", "N", "Mo", "Mo", "Mo", "Mo", "Mo", "Mo", "Mo", "Mo", "Mo", "Mo", "Mo", "Mo", "Mo", "Mo", "Mo", "Mo", "Mo", "Mo", "Mo", "Mo", "Mo", "Mo", "Mo", "Mo", "Mo", "Mo", "Mo", "Mo", "Mo", "Mo", "Mo", "Mo", "Mo", "Mo", "Mo", "Mo", "Mo", "Mo", "Mo", "Mo", "Mo", "Mo", "Mo", "Mo"], "positions_angstrom": [[-7.469, 10.562, 5.639], [-4.482, 6.337, 5.639], [-7.469, 6.337, 5.639], [-1.494, 6.337, 5.639], [-10.457, 10.562, 5.639], [-1.494, 2.112, 5.639], [-7.469, 8.451, 5.5], [-4.482, 4.226, 5.5], [-4.482, 8.451, 5.5], [-1.494, 4.226, 5.5], [-10.457, 8.451, 5.5], [1.494, 4.226, 5.5], [-8.964, 8.45, 6.86], [-2.988, 8.45, 6.86], [-5.976, 8.45, 6.86], [-2.988, 4.225, 6.86], [2.987, 4.225, 6.86], [-0.001, 4.225, 6.86], [-8.963, 10.563, 6.949], [-5.975, 6.338, 6.949], [-5.975, 10.563, 6.949], [-2.988, 6.338, 6.949], [-0.0, 2.112, 6.949], [-0.0, 6.338, 6.949], [-7.469, 10.563, 8.447], [-4.482, 6.338, 8.447], [-7.469, 6.338, 8.447], [-1.494, 6.338, 8.447], [1.494, 2.113, 8.447], [-1.494, 2.113, 8.447], [-7.469, 8.45, 8.447], [-4.482, 4.225, 8.447], [-4.482, 8.45, 8.447], [-1.494, 4.225, 8.447], [-10.457, 8.45, 8.447], [1.494, 4.225, 8.447], [-8.958, 8.443, 9.953], [-5.976, 4.225, 9.985], [-5.981, 8.451, 9.965], [-2.983, 4.224, 9.965], [0.0, 0.0, 9.934], [-0.005, 4.232, 9.953], [-8.961, 10.563, 9.942], [-5.99, 6.338, 9.965], [-8.966, 6.335, 9.947], [-2.974, 6.337, 9.965], [-0.003, 2.112, 9.941], [-2.985, 2.115, 9.947], [-7.468, 10.578, 11.474], [-4.482, 6.337, 11.516], [-7.486, 6.336, 11.502], [-1.479, 6.339, 11.503], [1.492, 2.112, 11.473], [-1.495, 2.097, 11.474], [-7.515, 8.459, 11.42], [-4.461, 4.221, 11.47], [-4.504, 8.453, 11.47], [-1.449, 4.216, 11.42], [-10.48, 8.45, 11.403], [1.515, 4.225, 11.404], [-9.025, 8.489, 12.808], [-2.989, 8.451, 12.856], [-6.072, 8.487, 12.807], [-2.891, 4.188, 12.807], [-8.964, 12.675, 12.82], [0.06, 4.188, 12.81], [-8.996, 10.587, 12.903], [-5.979, 6.397, 12.894], [-9.028, 6.336, 13.084], [-2.985, 6.278, 12.894], [0.034, 2.088, 12.907], [-2.924, 2.115, 13.081], [-9.849, 17.337, 15.184], [-10.132, 14.7, 14.631], [-7.357, 16.116, 15.121], [-12.229, 18.532, 14.971], [-12.568, 15.766, 15.13], [-14.671, 19.485, 14.97], [-14.945, 16.896, 15.364], [-17.052, 20.68, 15.181], [-14.333, 22.253, 15.132], [-19.545, 21.903, 15.121], [-16.768, 23.321, 14.633], [-8.415, 18.048, 17.291], [-8.712, 15.361, 17.256], [-8.97, 12.672, 17.18], [-10.873, 19.188, 17.355], [-11.154, 16.489, 17.257], [-13.337, 20.344, 17.355], [-13.566, 17.674, 17.355], [-15.748, 21.528, 17.257], [-16.029, 18.83, 17.354], [-18.189, 22.657, 17.255], [-18.487, 19.97, 17.291], [-9.784, 17.281, 19.527], [-10.056, 14.592, 19.527], [-7.34, 16.128, 19.527], [-12.228, 18.433, 19.527], [-12.5, 15.744, 19.527], [-14.673, 19.585, 19.527], [-14.944, 16.897, 19.527], [-17.117, 20.738, 19.527], [-14.401, 22.274, 19.527], [-19.562, 21.89, 19.527], [-16.846, 23.426, 19.527], [-8.426, 18.049, 21.749], [-8.698, 15.36, 21.749], [-8.969, 12.671, 21.749], [-10.87, 19.201, 21.749], [-11.142, 16.512, 21.749], [-13.315, 20.353, 21.749], [-13.586, 17.665, 21.749], [-15.759, 21.506, 21.749], [-16.031, 18.817, 21.749], [-18.204, 22.658, 21.749], [-18.475, 19.969, 21.749]]}, "run_times": ["search of a film's placings with PET-MAD (116 atoms): 43 s on 16 vCPUs (Intel Xeon).", "r²SCAN+rVV10 relaxation of a slab, 5 runs (44 to 116 atoms): 35 to 352 s each on 16 vCPUs (AMD EPYC, Intel Xeon)."]}